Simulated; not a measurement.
{"formula": "Eu5V3O7S6", "space_group": "Pmmn", "property": "Mössbauer parameters", "of": {"nucleus": "151Eu"}, "method": {"name": "r²SCAN", "program": "dft", "known_error": "In our tests its isomer shifts missed 26 measured ones by 1.3 mm/s on average, of a range of 14."}, "notes": ["The parameters are for atoms at rest. Velocities are for the γ ray of 21.54 keV. The coupling is eQVzz, for the ground level's tabulated quadrupole moment Q of +903 mb (Stone, IAEA, INDC(NDS)-0833, 2021). A site's number counts its element's sites in the structure's order.", "The isomer shift is against EuF₃, from the density at the nucleus by a straight line that is fitted to the measured shifts of 26 sites. It spreads the shifts of Eu(II) about half as widely again as they are measured. For Eu(III) it has held only in oxides and a fluoride. Beside Cl and Br, r²SCAN left that ion partly divalent, and its shift 4 mm/s too low. We haven't compared this nucleus's calculated couplings with measured ones.", "Spin–orbit coupling is left out, which can move the gradients at and beside Eu. In our tests it moved some heavy elements' by next to nothing, and Bi's in Bi₂Se₃ by over half.", "The gradients are those of the magnetic state, whose order, uneven filling of the orbitals or slight distortion can give a site a gradient or an asymmetry that the structure's symmetry forbids.", "In a metal, Eu that is really trivalent or of intermediate valence can come out too nearly divalent, with a shift that is several mm/s too low.", "The remaining notes are on the crystal's structure and ground state.", "r²SCAN can make the volume of a compound of divalent Eu 5% too small. It also binds trivalent Eu too weakly, by about 0.6 eV for each Eu atom beyond its usual error, in our test against measurement.", "r²SCAN can give a metal moments that are too large, or that the real one lacks, and can choose the wrong order."], "caution": "The crystal's structure or ground state is in some doubt; see the notes after the results.", "structure": {"origin_choice": 2, "cell": {"a": 3.704, "b": 17.667, "c": 10.102}, "sites": [["Eu", "2a", 0.25, 0.25, 0.229], ["Eu", "4e", 0.25, 0.0866, 0.5897], ["Eu", "4e", 0.25, 0.6374, 0.0283], ["V", "2b", 0.25, 0.75, 0.3148], ["V", "4e", 0.25, 0.0566, 0.2481], ["O", "2b", 0.25, 0.75, 0.9014], ["O", "4e", 0.25, 0.1267, 0.1161], ["O", "4e", 0.25, 0.5, 0.3948], ["O", "4e", 0.25, 0.6494, 0.2906], ["S", "2a", 0.25, 0.25, 0.5355], ["S", "2a", 0.25, 0.25, 0.8586], ["S", "4e", 0.25, 0.0144, 0.8525], ["S", "4e", 0.25, 0.6316, 0.6441]], "relaxed_in": "r²SCAN", "starting_structure": "a measured one from the Crystallography Open Database"}, "values": {"sites": {"Eu1": {"isomer_shift_mm_per_s": -1.6, "quadrupole_coupling_mm_per_s": null}, "Eu2": {"isomer_shift_mm_per_s": -3.7, "quadrupole_coupling_mm_per_s": null}, "Eu3": {"isomer_shift_mm_per_s": -3.7, "quadrupole_coupling_mm_per_s": null}}, "mean_isomer_shift_mm_per_s": -3.3}, "ground_state": {"method": "r²SCAN", "program": "dft", "energy_above_hull_meV_per_atom": 20, "magnetic_order": "ferromagnetic", "kind_of_order_is_decided_in_this_method": false}, "notes_on_the_results": {"notes": ["At Eu1 the calculation gives a quadrupole coupling eQVzz of +7.51 mm/s, from Vzz = +5.98 along c and η = 0.66, with Vzz in 10²¹ V/m².", "At Eu2 the calculation gives a quadrupole coupling eQVzz of +12.42 mm/s, from Vzz = +9.88 at 65° to its shortest bond (to O) and η = 0.15, with Vzz in 10²¹ V/m².", "At Eu3 the calculation gives a quadrupole coupling eQVzz of +9.57 mm/s, from Vzz = +7.61 at 54° to its shortest bond (to O) and η = 0.28, with Vzz in 10²¹ V/m².", "No quadrupole coupling is given as a value, since the f shell isn't half full, and this calculation can't be relied on for which of its orbitals are filled.", "No hyperfine field is given, since in our tests at Eu and Gd its contact part was 3 to 8 times the whole measured field.", "The remaining notes are on the crystal's structure and ground state.", "Its Eu has a moment of about 6 μB, which marks it as trivalent, or nearly so. The real trivalent ion has no moment in its ground state, since its orbital moment, which is left out here, cancels its spin. r²SCAN also puts its one empty majority-spin 4f level at or just above the Fermi level, which closes any real gap or makes it far too narrow.", "The magnetic order is undecided, since the lowest states are too close to rank with confidence.", "r²SCAN puts europium's filled 4f states too high, which often closes a gap, and then makes its magnetic order unreliable. In that functional the crystal's electrons nearly fill whole bands, so the real one may well be a semiconductor."]}, "run_times": {"this_property": ["r²SCAN single point with electric field gradients, 2 runs (42 atoms, spin-polarised): 8.2 min (96 k-points) and 12 min (192 k-points) on 16 vCPUs (AMD EPYC)."]}}